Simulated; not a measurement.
{"formula": "Sr2Pt2Sb", "space_group": "Immm", "property": "electric field gradients and quadrupole couplings", "method": {"name": "r²SCAN+rVV10", "program": "dft", "known_error": "These runs use's own PAW data, which differ from the ground state's."}, "notes": ["The gradients are for atoms at rest. Vzz is the tensor's principal value of largest size. A coupling is the size of eQVzz/h, for the isotope's tabulated quadrupole moment Q (Stone, IAEA, INDC(NDS)-0833, 2021).", "Spin–orbit coupling is left out, which can move the gradients at and beside Pt and Sb. In our tests it moved some heavy elements' by next to nothing, and Bi's in Bi₂Se₃ by over half.", "We haven't compared a gradient at Pt with measurement, so the known error doesn't cover it."], "caution": "Some of these results are doubtful; see the notes after them.", "values": {"sites": {"Sr": {"Vzz_1e21_V_per_m2": -5.21, "asymmetry": 0.88, "isotope": "87Sr", "quadrupole_coupling_size_MHz": 38.5, "highest_NQR_line_MHz": 5.98}, "Pt": {"Vzz_1e21_V_per_m2": 36.4, "asymmetry": 0.48, "Vzz_axis": "along c"}, "Sb": {"Vzz_1e21_V_per_m2": -20.0, "asymmetry": 0.16, "isotope": "121Sb", "quadrupole_coupling_size_MHz": 262, "highest_NQR_line_MHz": 78.2}}}, "structure": {"cell": {"a": 4.611, "b": 5.779, "c": 9.182}, "sites": [["Sr", "4i", 0, 0, 0.3002], ["Pt", "4g", 0, 0.2663, 0], ["Sb", "2b", 0, 0.5, 0.5]], "relaxed_in": "r²SCAN+rVV10", "starting_structure": "a calculated one from the Alexandria database"}, "ground_state": {"method": "r²SCAN+rVV10", "program": "dft", "energy_above_hull_meV_per_atom": 41, "magnetic_order": "none"}, "notes_on_the_results": {"notes": ["By Löwdin's projections in the DFT code, Pt's d orbitals hold 9.13 electrons, and dxy + dx²−y² − (dxz + dyz)/2 − dz² is −0.15, with z along the axis of Vzz. These counts move charge from anions to cations, so they compare only between sites with like neighbours, and to about 0.03 electron. A positive imbalance makes Vzz more positive, but uneven p orbitals, which aren't counted, often outweigh it.", "The gradient at Pt is what is left of large parts that cancel.", "At Sr and Sb, a coarser mesh of k-points may change the gradient by up to a quarter, or by 0.04 × 10²¹ V/m² where it is small.", "Where the asymmetry is near 1, Vzz's sign and axis say little."]}, "run_times": {"this_property": ["r²SCAN+rVV10 single point with electric field gradients (5 atoms, 3,645 k-points): 82 s on 4 vCPUs (Intel Xeon).", "r²SCAN+rVV10 single point with electric field gradients on a coarser k-mesh as a check (5 atoms, 1,568 k-points): 57 s on 4 vCPUs (Intel Xeon).", "r²SCAN+rVV10 single point (5 atoms, 784 k-points): 16 s on 4 vCPUs (AMD EPYC).", "Together these used 10 vCPU-minutes."]}}